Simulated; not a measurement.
{"formula": "CdIn4As4S", "space_group": "R3m", "property": "surface energy and band edges", "of": {"face": "(0 1 -1 20)", "terminations": ["CdIn4As4S, with CdIn4As4S at 2.14 Å beneath it as cut", "CdIn4As4S, with CdIn4As4S at 2.14 Å beneath it as cut"]}, "method": {"name": "r²SCAN+rVV10 on a slab, with HSE06 for the band edges that are marked so", "program": "dft", "known_error": "In our tests on ten faces, ionisation energies were on average 0.4 eV off in HSE06 and 0.8 in r²SCAN, and up to 1.1 and 1.7 too low (MgO), and seven faces' affinities 0.3 and 0.4 eV off on average, and up to 0.9 and 1.2; the surface energy is untested."}, "notes": ["The cut breaks 5.4 In–As (2.61 to 2.65 Å), 0.8 Cd–As (2.59 Å), 0.8 Cd–S (2.62 Å) and 0.8 In–S (2.51 Å) bonds per nm², for the two new faces together.", "The slab's two sides end in the same planes, but their atoms may lie differently, so its energy and stress are their means, and any pair of numbers has one for each.", "The slab is bare and stoichiometric. A learned potential (PET-OMat) chose its cut and starting positions, from which r²SCAN+rVV10 relaxed it, with its middle held. A reconstruction may have been missed."], "caution": "The crystal's structure or ground state is in some doubt; see the notes after the results.", "values": {"mean_surface_energy_J_per_m2": 0.67, "ionisation_energy_eV": [5.12, 4.98], "electron_affinity_eV": [4.96, 4.81], "ionisation_energy_hse06_eV": [5.25, 5.1], "electron_affinity_hse06_eV": [4.78, 4.63], "mean_tensile_surface_stress_averaged_over_directions_N_per_m": 0.5, "outer_atoms_move_out_from_slab_middle_A": [{"As": 0.31, "In": -0.42, "Cd": -0.63, "S": -0.02}, {"As": 0.28, "In": -0.47, "Cd": -0.47, "S": 0.07}]}, "structure": {"cell": {"a": 4.275, "c": 52.262}, "sites": [["Cd", "3a", 0, 0, 0], ["In", "3a", 0, 0, 0.1996], ["In", "3a", 0, 0, 0.3983], ["In", "3a", 0, 0, 0.6003], ["In", "3a", 0, 0, 0.7988], ["As", "3a", 0, 0, 0.1489], ["As", "3a", 0, 0, 0.5496], ["As", "3a", 0, 0, 0.7481], ["As", "3a", 0, 0, 0.9504], ["S", "3a", 0, 0, 0.3504]], "relaxed_in": "r²SCAN+rVV10", "starting_structure": "a calculated one from the Materials Project", "slab": {"atoms": 80, "thickness_A": 17.1, "surface_cell": {"a": 4.28, "b": 30.21, "gamma": 90.0}}}, "ground_state": {"method": "r²SCAN+rVV10", "program": "dft", "energy_above_hull_meV_per_atom": 13, "magnetic_order": "none"}, "notes_on_the_results": {"notes": ["The remaining notes are on the crystal's structure and ground state.", "In r²SCAN+rVV10, a gap as narrow as this crystal's is often half the real one, or less."]}, "run_times": {"this_property": ["The learned potential PET-OMat, first guess at the structure, which DFT may not use (10 atoms): 10 s on 4 vCPUs (AMD EPYC).", "The learned potential PET-OMat, screening and relaxations of candidate slabs, 4 runs (at most 128 atoms): from 32 s (1 face) to 3.7 min (14 faces) on 16 vCPUs (Intel Xeon), summing to 6.8 min.", "r²SCAN+rVV10 relaxation in a fixed cell, 4 runs (6 k-points, cell with vacuum): from 83 s (50 atoms, 4 steps) to 3.4 min (80 atoms, 6 steps) on 16 vCPUs (AMD EPYC), summing to 8.9 min.", "r²SCAN+rVV10 single point, 24 runs: from 19 s (10 atoms, 112 k-points) to 11 min (100 atoms, 28 k-points, cell with vacuum) on 16 vCPUs (AMD EPYC), summing to 89 min.", "r²SCAN+rVV10 single point (10 atoms, 128 k-points): 36 s on 4 vCPUs (AMD EPYC).", "r²SCAN+rVV10 single point with band energies, 2 runs (80 atoms, cell with vacuum): 4.7 min (7 k-points, bands at 15 k-points) and 5.5 min (8 k-points, bands at 17 k-points) on 16 vCPUs (AMD EPYC).", "r²SCAN+rVV10 single point with band energies, 2 runs (10 atoms, bands at 1 k-point): 11 s (64 k-points) and 13 s (100 k-points) on 4 vCPUs (AMD EPYC).", "HSE06 single point (10 atoms, 64 k-points): 31 s on 16 vCPUs (AMD EPYC).", "HSE06 single point with band energies (10 atoms, 64 k-points, bands at 3 k-points): 47 s on 16 vCPUs (AMD EPYC).", "HSE06 single point (50 atoms, 3 k-points, cell with vacuum): 27 min on 16 vCPUs (AMD EPYC).", "HSE06 single point (50 atoms, 4 k-points, cell with vacuum): 35 min on 32 vCPUs (AMD EPYC).", "Together these used 57 vCPU-hours.", "These runs were for 8 cuts of its faces together."]}}